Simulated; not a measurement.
{"formula": "YRhGa", "space_group": "Pnma", "property": "electron–phonon coupling and superconductivity", "method": {"name": "Harmonic phonons and their coupling to the electrons by linear response in r²SCAN, without spin–orbit coupling, and then the isotropic Eliashberg equations, with an assumed μ* of 0.13, the conventional value (arXiv:cond-mat/9604124), which we take at the phonons' root mean square energy", "program": "dft", "known_error": "In our tests on 39 superconductors it gave 0.3 to 5.5 times the measured transition temperature, and typically 1.3 times, on 20 its λ was typically 1.5 times the value inferred from experiment, and a few metals that hardly superconduct, or don't, got transitions of up to 12 K."}, "notes": ["The mesh of phonons stands for a supercell 12 Å wide. The electrons' smearing of 0.4 eV, with which the phonons were calculated, can hide a weak charge-density wave. For the sums over the Fermi surface, the phonons and their coupling were interpolated onto a much denser mesh.", "With an eighth of the points on the mesh for the Fermi surface, λ comes out within 1%, and the transition within 0.1 K. The full mesh's density of states is within 3% of the converged one. The phonons' own mesh wasn't refined. At q = (0, 0, 0.5), q = (0, 0.5, 0.5), q = (0.5, 0, 0.5) and q = (0.5, 0.5, 0.5) in the reciprocal axes of the cell that is given, where a distortion would double the primitive cell, the phonons are merely interpolated, so an instability there could be missed.", "Our own script gets the gap at 0 K, which is Δ and not 2Δ, from the isotropic transition by Mitrović's fit, the coherence length from that gap, and the penetration depth from λ and the plasma energy, as means over directions for a crystal without defects."], "caution": "The crystal's structure or ground state is in some doubt; see the notes after the results.", "structure": {"cell": {"a": 6.802, "b": 4.309, "c": 7.71}, "sites": [["Y", "4c", 0.0264, 0.25, 0.1885], ["Rh", "4c", 0.2721, 0.25, 0.8903], ["Ga", "4c", 0.1553, 0.25, 0.5689]], "relaxed_in": "r²SCAN", "starting_structure": "a calculated one from the Materials Project"}, "values": {"electron_phonon_coupling_lambda": 0.58, "lambda_by_the_element_that_moves": {"Y": 0.18, "Rh": 0.23, "Ga": 0.17}, "three_lowest_branches_share_of_lambda_percent": 29, "most_strongly_coupled_share_of_the_zone_that_gives_half_of_lambda_percent": 45, "superconducting_temperature_K": 1.6, "superconducting_temperature_at_other_mu_star_K": {"0.10": 2.4, "0.16": 0.96}, "superconducting_temperature_anisotropic_K": 1.7, "superconducting_temperature_by_mcmillans_formula_K": 1.8, "superconducting_temperature_by_allen_and_dynes_formula_K": 1.9, "superconducting_gap_meV": 0.24, "gap_spread_percent": 43, "london_penetration_depth_nm": 67, "coherence_length_nm": 220, "sommerfeld_coefficient_with_phonon_enhancement_mJ_per_K2_per_mol_of_formula_units": 6.5, "states_of_both_spins_at_fermi_level_per_eV_per_atom": 0.58, "plasma_energy_eV": 3.7, "root_mean_square_fermi_speed_1e6_m_per_s": 0.41, "coupling_weighted_logarithmic_mean_phonon_energy_meV": 11, "coupling_weighted_root_mean_square_phonon_energy_meV": 14, "lambda_times_mean_square_phonon_energy_meV2": 110, "phonon_energy_below_which_half_of_lambda_lies_meV": 12, "highest_phonon_energy_meV": 26}, "ground_state": {"method": "r²SCAN", "program": "dft", "energy_above_hull_meV_per_atom": 0, "magnetic_order": "none"}, "notes_on_the_results": {"notes": ["The anisotropic transition temperature is from equations that let the gap vary over the Fermi surface, and follow the density of states away from the Fermi level. At a quarter of that temperature, the middle 90% of the states at the Fermi level have gaps of 0.21 to 0.32 meV, a spread of 43% of their mean.", "The remaining notes are on the crystal's structure and ground state.", "Learned potentials relaxed some other structures of this formula and put them higher, and DFT didn't calculate them, so one may still be lower."]}, "run_times": {"this_property": ["r²SCAN single point (12 atoms, 54 k-points): 9 s on 4 vCPUs (Intel Xeon).", "r²SCAN single point (12 atoms, 400 k-points): 5 s on 16 vCPUs (AMD EPYC).", "r²SCAN relaxation (12 atoms, 168 k-points, 2 steps): 6 s on 16 vCPUs (AMD EPYC).", "r²SCAN DFPT electron–phonon coupling with its ground state, Boltzmann resistivity and Eliashberg equations (12 atoms, 216 k-points, 8-point q-mesh, 4,096-point fine k- and q-mesh): 80 min on 60 vCPUs (Intel Xeon).", "Together these used 80 vCPU-hours."]}}